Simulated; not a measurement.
{"formula": "In2GaAlS4", "space_group": "I-4", "property": "relaxed structure and formation energy", "method": {"name": "r²SCAN+rVV10", "program": "dft"}, "notes": ["A learned potential took the relaxation's first steps, and DFT finished it. No distortion of lower symmetry was looked for, except any that an order of spins or orbitals brings, so the crystal may be unstable against one.", "The hull is built from a list of measured and predicted phases of these elements, in the same method. Most of those were relaxed by a learned potential and then loosely by DFT, which in a few left the potential's cell as it was.", "A label such as In1 counts that element's sites, in the structure's order.", "Our list of phases has no other structure of this formula, so none was compared.", "The gap in r²SCAN+rVV10 is typically 20 to 30% too narrow, by our tests."], "values": {"formation_energy_eV_per_atom": -0.728, "energy_above_hull_meV_per_atom": 147, "cohesive_energy_eV_per_atom": 3.77, "band_gap_eV": 1.63, "gap_is_direct": false, "least_direct_gap_eV": 2.02, "density_g_per_cm3": 3.92, "volume_Å3_per_atom": 24.07, "magnetic_order": "none", "dimensions_of_bonding": 3, "is_polar": false, "nearest_neighbours_Å": {"Al–S": 2.26, "Ga–S": 2.28, "In–S": 3.1}, "neighbours": {"In1": "8 S (4 at 3.11 and 4 at 3.64 Å)", "In2": "8 S (4 at 3.10 and 4 at 3.66 Å)", "Ga": "4 S at 2.28 Å [GaS₄ tetrahedron, angles 102 to 126°]", "Al": "4 S at 2.26 Å [AlS₄, with angles of 101 and 128°]", "S": "1 Al at 2.26 Å, 1 Ga at 2.28 Å (Al–S–Ga 123°) and 4 In (2 at 3.10 to 3.11 and 2 at 3.64 to 3.66 Å)"}, "shortest_distances_of_other_pairs_Å": {"In–In": 4.0, "In–Ga": 4.0, "In–Al": 4.0, "Ga–Al": 4.0}, "lowest_mixture_of_other_formulas": [{"formula": "InAlS2", "space_group": "I4/mcm", "share_of_atoms": 0.5, "formation_energy_eV_per_atom": -1.009, "structure_is_from": "OQMD"}, {"formula": "GaS", "space_group": "P6_3/mmc", "share_of_atoms": 0.25, "formation_energy_eV_per_atom": -0.774, "structure_is_from": "the Materials Project"}, {"formula": "InS", "space_group": "Pnnm", "share_of_atoms": 0.25, "formation_energy_eV_per_atom": -0.706, "structure_is_from": "the Materials Project"}], "energy_above_that_mixture_meV_per_atom": 147}, "structure": {"cell": {"a": 6.903, "c": 8.085}, "sites": [["In", "2a", 0, 0, 0], ["In", "2c", 0, 0.5, 0.25], ["Ga", "2b", 0, 0, 0.5], ["Al", "2d", 0, 0.5, 0.75], ["S", "8g", 0.156, 0.2509, 0.6274]], "relaxed_in": "r²SCAN+rVV10", "before_relaxation": {"source": "a calculated one from the Alexandria database", "space_group": "I-4", "cell": {"a": 6.944, "c": 8.41}, "sites": [["In", "2a", 0, 0, 0], ["In", "2c", 0, 0.5, 0.25], ["Ga", "2b", 0, 0, 0.5], ["Al", "2d", 0, 0.5, 0.75], ["S", "8g", 0.1538, 0.2516, 0.6276]]}}, "notes_on_the_results": {"notes": ["Through its 8 S, In1 shares faces with 4 In, edges with 2 Ga and 4 Al, and corners with 12 In and 4 Ga. Through its 8 S, In2 shares faces with 4 In, edges with 4 Ga and 2 Al, and corners with 12 In and 4 Al. Through its 4 S, Ga shares edges with 6 In, and corners with 4 In and 4 Al. Through its 4 S, Al shares edges with 6 In, and corners with 4 In and 4 Ga.", "The formation energy is relative to fcc In, α-Ga, fcc Al and orthorhombic S₈.", "No moments survive from a start with parallel spins.", "The band gap is indirect, from a point near k = (0, 0, 0.8) to a point near k = (0.52, 0.01, 0.01). The least direct gap lies at a point near k = (0.67, 0, 0). Here k is in the reciprocal axes of the conventional cell."], "on_the_method": {"known_error": "On compounds with a large volume per atom in our tests, it missed measured formation enthalpies by 0.06 eV per atom and volumes by 1.7% on average. Its competing phases and elements may have used any of our builds. Put on one zero, their energies agreed within 0.13 meV per atom in nine of ten, but about one magnetic run in fifty ended in another state."}}, "run_times": {"relaxation_and_ground_state": ["The learned potential PET-MAD, first guess at the structure, which DFT may not use (8 atoms): 16 s on 4 vCPUs (AMD EPYC).", "r²SCAN+rVV10 single point (8 atoms, 4×4×4 k-mesh, spin-polarised): 10 s on 4 vCPUs (AMD EPYC).", "r²SCAN+rVV10 relaxation (8 atoms, 4×4×4 k-mesh, 6 steps): 16 s on 4 vCPUs (AMD EPYC).", "r²SCAN+rVV10 relaxation (8 atoms, 192 k-points, 4 steps): 11 s on 16 vCPUs (AMD EPYC).", "r²SCAN+rVV10 single point with band energies, 3 runs (8 atoms, 4×4×4 k-mesh): from 10 s (bands at 15 k-points) to 13 s (bands at 56 k-points) on 4 vCPUs (AMD EPYC), summing to 34 s.", "Together these used 8.0 vCPU-minutes."]}}